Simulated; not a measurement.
{"formula": "Ag2BeGeSe4", "space_group": "I-4", "property": "point defect", "of": {"defect": "Se on Ge's site"}, "method": {"name": "HSE06 supercell at one k-point, with the atoms held where r²SCAN left them after a search in PBEsol, and corrected for its size", "program": "VASP 6.6.1, with our DFT code for the band gap and the permittivities, our DFT code for the step to the valence-band top, and pydefect 0.10.1 for the correction", "known_error": "This sort of defect wasn't checked systematically, but donors' levels deeper than 0.1 eV were 0.3 eV from measured ones on average, and anion vacancies' 0.5 eV. Any check of this hybrid's levels against measurement, here or in the notes, used r²SCAN's step from the supercell's highest filled level to the valence-band top. None was repeated with the hybrid's own step, which is used here. That step is calculated in our DFT code, and is taken to be the same in VASP."}, "notes": ["Charges from +2 to −2 were calculated, in a supercell of 48 atoms whose images lie 10.7 Å apart. There, at one mean-value k-point, away from Γ, VASP relaxed 17 defect structures with PBEsol, and then, with r²SCAN, the best at each charge that the defect held. A relaxation stops, often at its first step in the second functional, once it is predicted to gain under 4 meV more in the first or 8 meV in the second, and that gain is counted. One that runs out of steps may have up to 50 meV left. The size correction (after Kumagai and Oba) uses a static permittivity of 10.4 to 10.8 by axis.", "Only the nearest neighbours are listed, so longer bonds may be left out.", "The remaining notes are on the crystal's structure and ground state.", "r²SCAN puts Cu's and Ag's filled d levels too high, so such a compound's gap is typically 0.6 to 1.1 eV too narrow, and can close."], "caution": "Some of these results are doubtful; see the notes after them.", "values": {"host_band_gap_eV": 1.69, "stable_charges": [1, 0, -1, -2], "transition_levels": [{"charges": "+1/0", "above_valence_band_eV": 0.34, "below_conduction_band_eV": 1.36}, {"charges": "0/-1", "above_valence_band_eV": 1.27, "below_conduction_band_eV": 0.43}, {"charges": "-1/-2", "above_valence_band_eV": 1.51, "below_conduction_band_eV": 0.18}]}, "structure": {"cell": {"a": 5.937, "c": 10.444}, "sites": [["Ag", "2a", 0, 0, 0], ["Ag", "2c", 0, 0.5, 0.25], ["Be", "2b", 0, 0, 0.5], ["Ge", "2d", 0, 0.5, 0.75], ["Se", "8g", 0.2022, 0.2414, 0.6183]], "relaxed_in": "r²SCAN", "starting_structure": "a calculated one from the Alexandria database"}, "ground_state": {"method": "r²SCAN", "program": "our DFT code", "energy_above_hull_meV_per_atom": 8, "magnetic_order": "none"}, "notes_on_the_results": {"notes": ["VASP then ran HSE06 on five of the defect's structures and on the perfect cell, with the atoms held. Those are the states that were stable in r²SCAN or might become so, and the hybrid hasn't tested any other charge. The valence-band top is the perfect cell's highest level, moved by HSE06's own step from its k-point to the true top, and the gap of 1.7 eV is HSE06's by our DFT code. The step from the perfect cell's highest filled level to the valence-band top is 0.22 eV, by two HSE06 runs in our DFT code on r²SCAN's structures: the perfect supercell at its one k-point, and the crystal's own cell on a k-mesh. Having only one k-point shifts that level, usually downwards through the exact exchange, and counting the step from it cancels that error.", "As the Fermi level rises through the gap, the defect's charge goes from +1 to 0, then −1, then −2. (+1/0) lies 0.34 eV above the valence-band top and 1.36 eV below the conduction-band bottom. (0/−1) lies 1.27 eV above the valence-band top and 0.43 eV below the conduction-band bottom. (−1/−2) lies 1.51 eV above the valence-band top and 0.18 eV below the conduction-band bottom.", "Counting from the valence-band top, the study from r²SCAN's energies, in the same gap, has (+1/0) at 0.36 eV; (0/−1) at 1.27 eV; (−1/−2) at 1.56 eV. Not all of that study's levels are settled.", "At a charge of +1, with one unpaired electron and 63% of the atoms' spin on four Se, it has 4 Se at 2.49 to 2.56 Å, where Ge had 4 Se at 2.39 Å. At a charge of 0, it has 4 Se at 2.56 to 2.62 Å, where Ge had 4 Se at 2.39 Å. At a charge of −1, with one unpaired electron and 77% of the atoms' spin on two Se, it has 4 Se at 2.53 to 3.02 Å, where Ge had 4 Se at 2.39 Å, and lies 0.6 Å off the site. At a charge of −2, it has 3 Se at 2.50 to 2.67 Å, where Ge had 4 Se at 2.39 Å (of which 1 Se is now 3.33 Å away), and lies 1.0 Å off the site.", "That near the conduction-band bottom, and at so high a charge, (−1/−2) may not lie in the gap at all, given the error of the correction for the cell's size."]}, "run_times": {"this_property": ["Our DFT code, r²SCAN single point (8 atoms, 4×4×4 k-mesh): 5 s on 4 vCPUs (AMD EPYC 9R45).", "Our DFT code, HSE06 single point with band energies (8 atoms, 75 k-points, bands at 3 k-points): 54 s on 16 vCPUs (AMD EPYC).", "Our DFT code, r²SCAN single point with band energies (8 atoms, 5×5×5 k-mesh, bands at 4 k-points): 14 s on 4 vCPUs (AMD EPYC).", "Our DFT code, r²SCAN DFPT Γ-point phonons, permittivity and Born charges with their ground state (8 atoms, 128 k-points, 432-point k-mesh for the density and further k-points of its own for the field's response): 1.7 min on 16 vCPUs (Intel Xeon).", "pydefect, finite-size charge corrections, 19 runs: 2 to 3 s each on 4 vCPUs (AMD EPYC), summing to 42 s.", "Our DFT code, HSE06 single point of the perfect supercell for the step to the valence-band top (48 atoms, 1 k-point): 12 s on 16 vCPUs (Intel Xeon).", "Our DFT code, HSE06 single point with band edges for the step to the valence-band top (8 atoms, 125 k-points): 14 s on 16 vCPUs (Intel Xeon).", "Its runs, timed or not, include those on the perfect crystal, and the semilocal search for the defect's structures."]}}